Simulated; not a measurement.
{"formula": "BiOCl", "space_group": "P4/nmm", "property": "relaxed structure and ground state", "method": {"name": "r²SCAN+D3", "program": "dft", "in_general": "The crystal is relaxed with density functional theory in a plane-wave PAW code, using r²SCAN+D3, with spin. That is r²SCAN, a meta-GGA functional, with the D3(BJ) correction for dispersion forces. DFT starts from a learned potential's guess (PET-MAD or PET-OMat) where that lies near the starting structure, and from the starting structure too where the guess goes far. A few collinear magnetic orders are tried wherever a moment survives, and the relaxation keeps the starting symmetry unless such an order lowers it. All this is at 0 K, for perfectly ordered crystals, without zero-point energy, spin–orbit coupling or a Hubbard U. D3 adds an attraction between pairs of atoms, whose strength goes by their elements and their numbers of neighbours. It is used with Becke–Johnson damping and without its three-body term. D4 has one, but its pair terms differ too, since they depend on charges and have other fitted numbers. In the binding between layers, chains or molecules, that difference outweighed the triples in about half of 38 crystals that we compared. For some elements the pairs' strength can change abruptly with the number of neighbours, which put steps of up to 75 meV per atom in the energies of their measured crystals as we scaled the cells. Such steps turned up with Cr, Mn, Fe, Co, Ni, Ge, Mo, Tc, Ru, Pd, In, Sn, W, Re, Tl and Pb, though seldom with some of them.", "caveats": ["Spin–orbit coupling, which is left out, may narrow this gap. In our tests on 266 insulators with bismuth, pooled over methods from PBE and r²SCAN to hybrids and G₀W₀, it took 0.45 eV off the gap in the median, and up to 1.7."]}, "values": {"volume_Å3_per_atom": 18.61, "density_g_per_cm3": 7.75, "formation_energy_eV_per_atom": -1.479, "band_gap_eV": 3.02, "least_direct_gap_eV": 3.46, "magnetic_order": "none"}, "structure": {"origin_choice": 2, "cell": {"a": 3.886, "c": 7.393}, "sites": [["Bi", "2c", 0.25, 0.25, 0.1697], ["O", "2a", 0.75, 0.25, 0], ["Cl", "2c", 0.25, 0.25, 0.6496]], "relaxed_in": "r²SCAN+D3", "starting_structure": "a measured one from the Crystallography Open Database", "before_relaxation": {"space_group": "P4/nmm", "origin_choice": 2, "cell": {"a": 3.886, "c": 7.349}, "sites": [["Bi", "2c", 0.25, 0.25, 0.171], ["O", "2a", 0.75, 0.25, 0], ["Cl", "2c", 0.25, 0.25, 0.6472]]}}, "measured": ["Measured at an unlisted temperature: a = 3.886 Å and c = 7.349 Å (Biswas et al., Crystal Growth & Design, 2013; COD 4509949). The relaxed volume is 0.6% larger. In the measured cell, the relaxed fractional coordinates put every atom within 0.02 Å of its measured place."], "notes_on_the_results": {"notes": ["Relaxed BiOCl: space group P4/nmm, 6 atoms in the primitive cell, 18.61 Å³ per atom, 7.75 g/cm³", "Neighbours: Bi has 4 O at 2.31 Å and 5 Cl (4 at 3.06 and 1 at 3.55 Å) [1 more Cl at 3.84 Å]. O has 4 Bi at 2.31 Å. Cl has 5 Bi (4 at 3.06 and 1 at 3.55 Å). The shortest Bi–Bi distance is 3.72 Å.", "The strongest bonds, judged by their lengths, form layers, and the shortest contact between those is Cl–Cl at 3.53 Å.", "Formation energy: −1.479 eV per atom, from rhombohedral Bi (space group R-3m), O₂ molecules and Cl₂ molecules.", "Magnetism: no moments survive from a start with parallel spins.", "Band gap (r²SCAN+D3): 3.02 eV, indirect, from a point near k = (0.41, 0, 0.48) to Z. The least direct gap is 3.46 eV, at a point near k = (0, 0, 0.48). Spin–orbit coupling, which is left out, may narrow this gap. In our tests on 266 insulators with bismuth, pooled over methods from PBE and r²SCAN to hybrids and G₀W₀, it took 0.45 eV off the gap in the median, and up to 1.7. Here k is in the reciprocal axes of the conventional cell."]}, "run_times": {"this_calculation": ["r²SCAN+D3 single point (6 atoms, 72 k-points, spin-polarised): 9 s on 4 vCPUs (AMD EPYC).", "r²SCAN+D3 relaxation, 2 runs (6 atoms): 7 s (384 k-points, 2 steps) and 12 s (72 k-points, 8 steps) on 4 vCPUs (AMD EPYC).", "r²SCAN+D3 single point with band energies, 4 runs (6 atoms, 72 k-points): from 2 s (bands at 10 k-points) to 5 s (bands at 80 k-points) on 4 vCPUs (AMD EPYC), summing to 12 s.", "s-dftd3, D3 dispersion energies at several volumes (6 atoms): 1 s on 4 vCPUs (Intel Xeon).", "Together these used 2.7 vCPU-minutes."]}}